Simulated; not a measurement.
{"step": "cyclo[CCCHCHCHCH]* → CHCHCHCCCH*", "face": "hexagonal MoSi₂(10-11)", "about": "Part of a network of reactions for the thermal atomic layer deposition of MoSi2 on itself. The slab was cut from the crystal at rev-vdW-DF2's lattice (a = 4.612, c = 6.600 Å), and is 6.8 Å thick, with its lowest 45% of atoms held and Si outermost. In rev-vdW-DF2 it had the lowest surface energy, by only 0.7%, of 24 endings of 6 low-index faces that aren't polar, each in its smallest cell, at chemical potentials midway between those of the film's equilibria with its two neighbouring solids. In rev-vdW-DF2's tests of this slab with Cl, CO and an adatom, a finer k-mesh than the energies' moved an energy of adsorption by up to 0.02 eV (1.5%), a wider cell (where the site was the same) by 0.02 eV (1.3%), and more held layers by 0.03 eV (2.0%), where the percentages are of those energies' mean size. The solid MoSi2 of a cycle's reactions is the usual form, against which this one's static energy is +0.028 eV an atom in rev-vdW-DF2. The film is taken to be this form of the crystal, though it may grow in another, or be amorphous.", "method": "Plane-wave PAW DFT in our DFT code. rev-vdW-DF2 made the structures and vibrations, from starts that learned potentials proposed, and r²SCAN+rVV10, optB88-vdW and RPBE are single points on those structures. optB88-vdW is close kin to rev-vdW-DF2, so their agreement shows little, and RPBE has no dispersion, so it binds large fragments too weakly. A star marks what is adsorbed. Each fragment is alone in its cell on a clean face, where a film that grows is crowded and rough. Energies are electronic, with no zero-point energy unless they say so. The slab is Mo18Si42, with its lowest 27 atoms held, in a cell of 1.07 nm² by 22.5 Å, with a dipole correction. Its k-mesh is 2×2 shifted for structures and 3×3 for energies, which are extrapolated from a Gaussian smearing of 0.2 eV. Each energy had a search for lower electronic states. rev-vdW-DF2's also tested for a magnet, and the other methods have spin only where it found one. Wavenumbers are with the slab held still, so by the reduced mass the stretch of a bond to one of its atoms is too low, by up to about half where that atom is much the lighter. Reactants and products are each at their lowest found, and apart, from runs that aren't among those timed here. Atoms count as bonded within 1.22 times the sum of their covalent radii plus 0.1 Å, and hollows of different stacking aren't told apart.", "search": "The learned potential PET-MAD began 18 scans and 40 guesses with the bonds half made, and refined the lowest, which it also tried at 24 other places. Another learned potential climbed from 32 copies of the lowest tops. DFT tried 2 of the lowest paths, and a lower one may exist. Moves between sites and conformers are taken to be faster than the step. One calculator jumped between all these structures, which is the likely cause of any warning on its trajectory's energy.", "known_errors": ["Against 15 barriers of small molecules on Ru, Rh, Ir and NiAl, derived from measurements (three are those of functionals that match molecular beams, one of them RPBE), the mean absolute error was 0.41 eV (46% of the mean size) in rev-vdW-DF2, 0.50 (55%) in r²SCAN+rVV10, 0.35 (39%) in optB88-vdW and 0.16 (18%) in RPBE. On average rev-vdW-DF2 put the 7 from the gas 0.56 eV (77%) too low, the 5 splittings on the surface 0.29 eV (31%) too low and the 3 recombinations 0.28 eV (22%) too high. In rev-vdW-DF2, 29 differences between them of over 0.2 eV (0.87 on average) were 58% off, and 86% had the right sign. So rev-vdW-DF2 missed our pass mark (0.2 eV and 25%, with differences under 50% off and 85% right in sign). RPBE met it. Trends between faces are barely tested. No measured case had a halogen, a precursor or a large ligand, or was on Mo or a silicide.", "A random 162 steps were searched again on PET-MAD alone, about three times as hard and from another seed. In rev-vdW-DF2 its top was over 0.1 eV lower (about 14% of a typical barrier) in 24, and that much higher in 11. Only 10 of the lower ones were converged saddles that lead to the products, and those were at most 0.5 eV lower.", "As a test of the program alone, VASP made r²SCAN+rVV10 single points on the same structures for 1099 steps of smaller fragments without spin. Its barriers differed from our DFT code's by a mean 0.004 eV (0.6% of their mean size), and by at most 0.03."], "outcome": "The top is a saddle that was converged on DFT's forces, with a negative curvature along its mode. DFT relaxations from its two sides gave the structures before and after it. Those could stop at 0.05 eV/Å, so either may be a shelf and no true minimum.", "top_above_the_reactants_eV": {"rev-vdW-DF2": 1.86, "r²SCAN+rVV10": 1.95, "optB88-vdW": 1.92, "RPBE": 1.73, "range": "0.22 eV, 12% of their mean size (0.09 eV without RPBE)"}, "reaction_energy_eV": {"rev-vdW-DF2": 0.66, "r²SCAN+rVV10": 0.68, "optB88-vdW": 0.7, "RPBE": 0.64, "range": "0.06 eV, 9% of their mean size (0.04 eV without RPBE)", "signs": "agree"}, "rates": {"about": "By transition-state theory, at kT/h over the highest in free energy of the top and the two sides, with no tunnelling, diffusion or count of equivalent paths. Where two fragments meet, a constant is per site, and is to be multiplied by both coverages. The adsorbate's atoms vibrate harmonically on a rigid slab, with imaginary modes and those under 50 cm⁻¹ raised to that, which understates the entropy of what is loosely bound.", "°C": [200, 300, 400], "forward": {"rev-vdW-DF2_zero_point_change_to_the_top_eV": -0.12, "rev-vdW-DF2_prefactor_over_the_top_at_300_°C_per_s": "2.2e+12", "log10_rate_constant_per_s": {"rev-vdW-DF2": [-6.2, -2.9, -0.6], "r²SCAN+rVV10": [-7.2, -3.8, -1.3], "optB88-vdW": [-6.8, -3.4, -1.0], "RPBE": [-4.9, -1.8, 0.3], "range": [2.3, 2.0, 1.6], "range_without_RPBE": [1.0, 0.9, 0.7]}}, "backward": {"rev-vdW-DF2_zero_point_change_to_the_top_eV": -0.03, "rev-vdW-DF2_prefactor_over_the_top_at_300_°C_per_s": "9.3e+12", "log10_rate_constant_per_s": {"rev-vdW-DF2": [0.4, 2.6, 4.2], "r²SCAN+rVV10": [-0.4, 2.0, 3.7], "optB88-vdW": [0.3, 2.5, 4.1], "RPBE": [1.5, 3.6, 5.0], "range": [1.9, 1.6, 1.3], "range_without_RPBE": [0.8, 0.6, 0.5]}}}, "in_rev-vdW-DF2": {"apart": {"cyclo[CCCHCHCHCH]*": "C to 1 Mo and 1 Si; C to 1 Si", "CHCHCHCCCH*": "C to 2 Si (×2); C to 1 Mo and 1 Si (×2)"}, "along_the_path": {"before": {"eV_against_the_top_on_the_structures_mesh": -1.32, "parting_C7–C9_Å": 1.53, "bonded": "C to 1 Mo and 1 Si (×2); C to 1 Si (×2)"}, "top": {"eV_against_the_top_on_the_structures_mesh": 0.0, "parting_C7–C9_Å": 2.18, "bonded": "C to 1 Mo and 1 Si (×2); C to 1 Si; C to 2 Si"}, "after": {"eV_against_the_top_on_the_structures_mesh": -1.23, "parting_C7–C9_Å": 3.09, "bonded": "C to 1 Mo and 1 Si (×2); C to 2 Si (×2)"}}, "at_the_top": {"bonds_to_the_slab_Å": {"C1–Si(s)": [1.88], "C1–Mo(s)": [2.28], "C2–Si(s)": [1.92], "C2–Mo(s)": [2.32], "C7–Si(s)": [1.86], "C9–Si(s)": [1.96, 2.17]}, "own_bonds_Å": {"C1–C2": 1.45, "C2–C3": 1.44, "C3–C5": 1.39, "C5–C7": 1.42, "C1–C9": 1.49}, "bader_charge_e": -3.04, "bader_charges_e": {"C1": -0.82, "C2": -0.8, "C3": -0.01, "C5": -0.03, "C7": -0.68, "C9": -0.86}, "work_function_eV": {"clean": 5.07, "with_it": 4.43}, "d_band_centre_of_the_bonded_atoms_when_clean_eV": -0.1, "largest_move_of_a_slab_atom_Å": 0.56, "wavenumbers_cm-1": "287i 145 217 293 332 338 414 453 475 539 560 648 679 821 866 886 892 918 1010 1062 1100 1153 1235 1261 1398 1457 2985 3002 3033 3055", "structure_Å": "C1 0.00 0.00 0.47; C2 0.06 -1.40 0.86; C3 0.93 -1.80 1.95; H4 0.73 -2.77 2.41; C5 1.89 -0.99 2.52; H6 2.30 -1.30 3.49; C7 2.41 0.22 1.98; H8 2.89 0.91 2.68; C9 0.64 1.17 1.13; H10 0.36 1.38 2.18; Mo(s) 1.10 -1.10 -1.19; Si(s) -0.94 0.53 -1.07; Si(s) -1.33 -2.47 0.10; Si(s) 2.54 0.72 0.19; Si(s) 0.35 2.69 -0.07"}}, "run_times": ["a search for a fragment's poses with the learned potential PET-MAD (70 atoms): 541 s on 16 vCPUs (AMD EPYC).", "a search for a step's saddles with the learned potential PET-MAD (70 atoms): 849 s on 16 vCPUs (AMD EPYC).", "rev-vdW-DF2 search for a saddle and its ends in our DFT code, with the learned potential PET-MAD choosing the steps, 2 runs (70 atoms): 228 to 455 s each on 16 vCPUs (AMD EPYC, Intel Xeon).", "rev-vdW-DF2 relaxation of a slab in our DFT code (60 atoms): 35 s on 16 vCPUs (Intel Xeon).", "rev-vdW-DF2 single point on a slab in our DFT code, with a search for lower electronic states, 3 runs (60 to 70 atoms): 17 to 202 s each on 16 vCPUs (AMD EPYC).", "r²SCAN+rVV10 single point on a slab in our DFT code, with a search for lower electronic states, 2 runs (60 to 70 atoms): 61 to 73 s each on 16 vCPUs (AMD EPYC).", "optB88-vdW single point on a slab in our DFT code, with a search for lower electronic states, 2 runs (60 to 70 atoms): 44 to 101 s each on 16 vCPUs (AMD EPYC, Intel Xeon).", "RPBE single point on a slab in our DFT code, with a search for lower electronic states, 2 runs (60 to 70 atoms): 16 to 34 s each on 16 vCPUs (AMD EPYC, Intel Xeon).", "searches for saddles and their ends with a learned potential, and not DFT (70 atoms): 26 s on one shared H100.", "rev-vdW-DF2 force constants of an adsorbate by finite differences in our DFT code, 2 runs (70 atoms): 239 to 249 s each on 16 vCPUs (AMD EPYC)."]}